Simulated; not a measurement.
{"formula": "Zn3Mn9O16", "space_group": "P-4m2", "property": "relaxed structure and formation energy", "method": {"name": "r²SCAN+U (U = 1.7 eV on Mn)", "program": "dft", "known_error": "On oxides and halides with a U in our tests, it missed measured formation enthalpies by 0.03 eV per atom and volumes by 1% on average. Its competing phases and elements may have used any of our builds. Put on one zero, their energies agreed within 0.13 meV per atom in nine of ten, but about one magnetic run in fifty ended in another state."}, "notes": ["A learned potential took the relaxation's first steps, and DFT finished it. No distortion of lower symmetry was looked for, except any that an order of spins or orbitals brings, so the crystal may be unstable against one.", "The hull is built from a list of measured and predicted phases of these elements, in the same method. Most of those were relaxed by a learned potential and then loosely by DFT, which in a few left the potential's cell as it was.", "The energies of the metals with a U, and of O₂, F₂ and Cl₂, each have a shift that is fitted to measured formation enthalpies.", "A label such as Zn1 counts that element's sites, in the structure's order.", "The formation energy is relative to hcp Zn, Mn's fitted energy and O₂'s fitted energy.", "Our list of phases has no other structure of this formula, so none was compared.", "The relaxed crystal is itself among the listed phases, one from the Materials Project.", "In our tests on oxides, the gap in r²SCAN with a U missed measured ones by 0.5 eV on average, and was about as often too wide as too narrow.", "r²SCAN+U can choose the wrong magnetic order, or give one to a crystal that really has none."], "caution": "Some of these results are doubtful; see the notes after them.", "values": {"formation_energy_eV_per_atom": -1.992, "energy_above_hull_meV_per_atom": 0, "band_gap_eV": 1.37, "gap_is_direct": false, "least_direct_gap_eV": 1.39, "density_g_per_cm3": 5.13, "volume_Å3_per_atom": 10.95, "magnetic_order": "ferrimagnetic", "kind_of_order_is_decided_in_this_method": false, "net_moment_μB_per_formula_unit": 5.0, "dimensions_of_bonding": 3, "is_polar": false, "nearest_neighbours_Å": {"Mn–O": 1.92, "Zn–O": 1.97}, "neighbours": {"Zn1 and Zn2": "4 O at 1.97 to 1.98 Å [ZnO₄ tetrahedron, angles 104 to 112°]", "Mn1": "4 O at 2.03 Å [MnO₄ tetrahedron, angles 103 to 113°]", "Mn2 and Mn3": "6 O (4 at 1.92 to 1.93 and 2 at 2.26 to 2.32 Å) [MnO₆ octahedron, uneven bonds, angles 83 to 96°]", "O1, O2 and O4": "3 Mn (2 at 1.93 and 1 at 2.28 to 2.32 Å) and 1 Zn at 1.97 to 1.98 Å", "O3": "4 Mn (2 at 1.92, 1 at 2.03 and 1 at 2.26 Å)"}, "shortest_distances_of_other_pairs_Å": {"Mn–Mn": 2.86, "Zn–Mn": 3.4, "Zn–Zn": 3.69}, "lowest_mixture_of_other_formulas": [{"formula": "ZnMn2O4", "space_group": "I4_1/amd", "share_of_atoms": 0.75, "formation_energy_eV_per_atom": -1.969, "structure_is_from": "the Materials Project"}, {"formula": "Mn3O4", "space_group": "I4_1/amd", "share_of_atoms": 0.25, "formation_energy_eV_per_atom": -2.061}], "energy_above_that_mixture_meV_per_atom": 0}, "structure": {"cell": {"a": 5.735, "c": 9.323}, "sites": [["Zn", "1a", 0, 0, 0], ["Zn", "2g", 0, 0.5, 0.2489], ["Mn", "1c", 0.5, 0.5, 0.5], ["Mn", "4j", 0.2489, 0, 0.3721], ["Mn", "4k", 0.2496, 0.5, 0.8763], ["O", "4j", 0.2271, 0, 0.6207], ["O", "4j", 0.2738, 0, 0.1278], ["O", "4k", 0.2222, 0.5, 0.635], ["O", "4k", 0.2742, 0.5, 0.1204]], "relaxed_in": "r²SCAN+U (U = 1.7 eV on Mn)", "before_relaxation": {"source": "a calculated one from the Materials Project", "space_group": "P-4m2", "cell": {"a": 5.739, "c": 9.299}, "sites": [["Zn", "1a", 0, 0, 0], ["Zn", "2g", 0, 0.5, 0.2492], ["Mn", "1c", 0.5, 0.5, 0.5], ["Mn", "4j", 0.2488, 0, 0.3728], ["Mn", "4k", 0.2498, 0.5, 0.8763], ["O", "4j", 0.227, 0, 0.6206], ["O", "4j", 0.2745, 0, 0.1282], ["O", "4k", 0.2233, 0.5, 0.6336], ["O", "4k", 0.2746, 0.5, 0.1201]]}}, "notes_on_the_results": {"notes": ["Through its 4 O, each Zn shares corners with 12 Mn. Through its 4 O, Mn1 shares corners with 12 Mn (Mn–O–Mn 120 to 124°). Through its 6 O, Mn2 shares edges with 6 Mn, and corners with 4 Zn and 2 Mn (Mn–O–Mn 120°). Through its 6 O, Mn3 shares edges with 6 Mn, and corners with 5 Zn and 1 Mn (Mn–O–Mn 124°).", "The magnetic order is undecided, since most of the net moment is that of Mn spins, alone or in chains or layers, on which the other spins' couplings largely cancel, and no order was obtained that differs only in that these alternate.", "In its magnetic order, a distortion strains the crystal by up to 0.4% and shifts atoms by up to 0.01 Å, which is averaged out in the structure that is given.", "Occupations of the d shells' natural orbitals, out of 1 for each spin, with U = 1.7 eV on Mn: Mn1, majority 0.99 × 3, 0.98, 0.97 and minority 0.08 × 2, 0.07, 0.04, 0.03; Mn2, majority 1.00 × 2, 0.99, 0.98, 0.46 and minority 0.26, 0.14, 0.09, 0.07 × 2; Mn3, majority 1.00 × 2, 0.99, 0.98, 0.46 and minority 0.25, 0.14, 0.09, 0.07, 0.06.", "The electrons with a U may settle in several states, and this is the lowest that a search found in this cell.", "The band gap runs from the top of the valence bands at a point near k = (0.41, 0.34, 0.44) in the majority spin to the bottom of the conduction bands at A in the other. At their nearest, the two edges' k-points lie 0.20 Å⁻¹ apart. The least direct gap within one spin lies at A. Here k is in the reciprocal axes of the conventional cell."]}, "run_times": {"relaxation_and_ground_state": ["The learned potential PET-OMat, first guess at the structure, which DFT may not use (28 atoms): 19 s on 4 vCPUs (AMD EPYC).", "r²SCAN+U single point, 39 runs (spin-polarised): from 13 s (28 atoms, 16 k-points, light settings) to 2.7 min (28 atoms, 36 k-points, light settings) on 4 vCPUs, summing to 29 min.", "r²SCAN+U single point, 31 runs (spin-polarised, light settings): from 9 s to 20 s (both of those: 28 atoms, 36 k-points) on 16 vCPUs, summing to 7.8 min.", "r²SCAN+U single point, 3 runs (28 atoms, 36 k-points, spin-polarised, light settings): 3 s each on one H100 GPU, summing to 10 s.", "r²SCAN+U search for the lowest filling of the orbitals, 2 runs (28 atoms, 8 k-points, spin-polarised, light settings): 41 to 48 s each on 4 vCPUs.", "r²SCAN+U relaxation, 2 runs (28 atoms, spin-polarised, 6 steps): 26 s (75 k-points) and 39 s (36 k-points) on 16 vCPUs.", "r²SCAN+U single point with band energies (28 atoms, 128 k-points, bands at 77 k-points, spin-polarised): 66 s on 16 vCPUs (AMD EPYC).", "r²SCAN+U single point with band energies (28 atoms, 128 k-points, bands at 30 k-points, spin-polarised): 5.2 min on 4 vCPUs (Intel Xeon Platinum 8124M).", "Together these used 5.1 vCPU-hours and 10 s of an H100."]}}